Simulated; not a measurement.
{"formula": "Na2PbTcCl8", "space_group": "P2/m", "property": "effective masses", "method": {"name": "r²SCAN+rVV10 without spin–orbit coupling or phonons, as the bare bands' conductivity masses, averaged over each edge's carriers at 300 K", "program": "The DFT code and BoltzTraP2 26.3.1"}, "notes": ["A carrier's mass is the harmonic mean over directions.", "The distance to the next band is the least at one k-point, among the states within 0.1 eV of the edge.", "Spin–orbit coupling on its heavy atoms can change the masses markedly.", "The moments are held in their order, which a real crystal may have lost at 300 K. Another order, even of nearly the same energy, can halve or double a heavy mass.", "Values are capped at 50 mₑ. A heavier mass is only rough, and the interpolation's noise can make it far too light.", "The remaining notes are on the crystal's structure and ground state.", "Without a U, the gap in r²SCAN+rVV10 of a compound with moments on an open d shell can be several times too narrow.", "r²SCAN+rVV10 can choose the wrong magnetic order, or give one to a crystal that really has none."], "caution": "Some of these results are doubtful; see the notes after them.", "structure": {"cell": {"a": 6.058, "b": 8.207, "c": 6.325, "beta": 90.9}, "sites": [["Na", "2i", 0, 0.2541, 0], ["Pb", "1g", 0.5, 0, 0.5], ["Tc", "1h", 0.5, 0.5, 0.5], ["Cl", "2m", 0.2304, 0, 0.148], ["Cl", "2n", 0.2773, 0.5, 0.1898], ["Cl", "4o", 0.2713, 0.296, 0.6451]], "relaxed_in": "r²SCAN+rVV10", "starting_structure": "a calculated one from the Alexandria database"}, "values": {"electron_mass_mₑ": 34, "electron_masses_by_direction_mₑ": {"at 19° from [101]": 22, "at 21° from [10−1]": 33, "along b": "over 50"}, "electron_density_of_states_mass_mₑ": 9.6, "effective_density_of_conduction_states_at_300_K_per_cm3": 7.4e+20, "distance_to_the_next_conduction_band_of_its_spin_eV": 0.09, "hole_mass_mₑ": 0.96, "hole_masses_by_direction_mₑ": {"along [101]": 0.33, "along b": 18, "at 3° from [10−1]": "over 50"}, "hole_density_of_states_mass_mₑ": 4.4, "effective_density_of_valence_states_at_300_K_per_cm3": 2.3e+20, "distance_to_the_next_valence_band_of_its_spin_eV": 0.11}, "ground_state": {"method": "r²SCAN+rVV10", "program": "dft", "energy_above_hull_meV_per_atom": 79, "magnetic_order": "antiferromagnetic"}, "notes_on_the_results": {"notes": ["Electrons: 22.0 mₑ at 19° from [101], 33.2 at 21° from [10−1] and 75 along b, with a harmonic mean of 33.7. Their density-of-states mass, with all bands and valleys, is 9.56 mₑ. At the edge's own wavevector, the next band of its spin lies 0.21 eV higher. Among the states within 0.1 eV of the edge, that vertical distance falls to about 0.09 eV.", "Holes: 0.33 mₑ along [101], 17.8 along b and 320 at 3° from [10−1], with a harmonic mean of 0.96. Their density-of-states mass, with all bands and valleys, is 4.39 mₑ. At the edge's own wavevector, the next band of its spin lies 0.16 eV lower. Among the states within 0.1 eV of the edge, that vertical distance falls to about 0.11 eV.", "The magnetic cell is twice as large as the crystal's primitive cell. That folds the bands, so the next band can be the same one, brought from another wavevector."], "on_the_method": {"known_error": "We have no test on magnets or on bands as narrow as its electrons', whose masses depend strongly on the functional, and whose real carriers often hop as small polarons."}}, "run_times": {"this_property": ["r²SCAN+rVV10 single point with band energies, 6 runs (24 atoms, 75 k-points, spin-polarised): from 51 s (bands at 32 k-points) to 3.7 min (bands at 320 k-points) on 16 vCPUs (Intel Xeon), summing to 14 min.", "BoltzTraP2, band interpolation and Boltzmann transport (24 atoms, 10 bands, 720 irreducible k-points): 15 s on 4 vCPUs (Intel Xeon).", "Together these used 3.6 vCPU-hours."]}}